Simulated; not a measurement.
{"formula": "Rb5AuO", "space_group": "C2/c", "property": "relaxed structure and formation energy", "method": {"name": "r²SCAN", "program": "our DFT code", "known_error": "On alloys and other crystals with few anions or none in our tests, it missed measured formation enthalpies by 0.05 eV per atom and volumes by 1.5% on average. Its competing phases and elements may have used any of our builds. Put on one zero, their energies agreed within 0.13 meV per atom in nine of ten, but about one magnetic run in fifty ended in another state."}, "notes": ["A learned potential took the relaxation's first steps, and DFT finished it. No distortion of lower symmetry was looked for, except any that an order of spins or orbitals brings, so the crystal may be unstable against one.", "The values with spin–orbit coupling rest on a further run, with no atom moved. All the others leave it out. In our tests on six compounds, our DFT code and VASP differed by 0.01 eV per atom on average in the coupling's effect on the formation energy.", "The hull is built from a list of measured and predicted phases of these elements, in the same method. Most of those were relaxed by a learned potential and then loosely by DFT, which in a few left the potential's cell as it was.", "In our tests the cohesive energies of 22 transition metals missed by 0.4 eV per atom on average, and a compound carries its elements' errors in proportion.", "The states at the Fermi level are averaged over about 0.1 eV.", "A label such as Rb1 counts that element's sites, in the structure's order.", "The formation energy is relative to bcc Rb, fcc Au and O₂ molecules.", "Our list of phases has no other structure of this formula, so none was compared."], "structure": {"cell": {"a": 13.914, "b": 9.408, "c": 11.283, "beta": 114.48}, "sites": [["Rb", "4e", 0, 0.0617, 0.25], ["Rb", "8f", 0.0166, 0.2848, 0.9715], ["Rb", "8f", 0.2182, 0.0227, 0.613], ["Au", "4e", 0, 0.4346, 0.25], ["O", "4a", 0, 0, 0]], "relaxed_in": "r²SCAN", "before_relaxation": {"source": "a calculated one from the Alexandria database", "space_group": "C2/c", "cell": {"a": 14.055, "b": 9.552, "c": 11.444, "beta": 114.32}, "sites": [["Rb", "4e", 0, 0.0616, 0.25], ["Rb", "8f", 0.0211, 0.2835, 0.9728], ["Rb", "8f", 0.2186, 0.0278, 0.6146], ["Au", "4e", 0, 0.4347, 0.25], ["O", "4a", 0, 0, 0]]}}, "values": {"formation_energy_eV_per_atom": -0.54, "energy_above_hull_meV_per_atom": 27, "cohesive_energy_eV_per_atom": 1.97, "band_gap_eV": 0.0, "states_at_fermi_level_per_eV_per_atom": 0.38, "unenhanced_sommerfeld_coefficient_mJ_per_K2_per_mol_of_atoms": 0.91, "density_g_per_cm3": 3.16, "volume_Å3_per_atom": 48.01, "magnetic_order": "none", "formation_energy_with_spin_orbit_eV_per_atom": -0.525, "band_gap_with_spin_orbit_eV": 0.0, "states_at_fermi_level_with_spin_orbit_per_eV_per_atom": 0.39, "dimensions_of_bonding": 3, "is_polar": false, "nearest_neighbours_Å": {"Rb–O": 2.72, "Rb–Au": 3.51}, "neighbours": {"Rb1": "2 O at 2.88 Å (157° apart) and 1 Au at 3.51 Å", "Rb2": "1 O at 2.72 Å and 2 Au at 3.54 and 3.58 Å", "Rb3": "1 O at 2.77 Å and 1 Au at 3.59 Å (O–Rb–Au 177°)", "Au": "7 Rb at 3.51 to 3.59 Å [distorted pentagonal bipyramid]", "O": "6 Rb (2 at 2.72, 2 at 2.77 and 2 at 2.88 Å) [ORb₆ octahedron]"}, "shortest_distances_of_other_pairs_Å": {"Rb–Rb": 3.86}, "lowest_mixture_of_other_formulas": [{"formula": "Rb9O2", "space_group": "P2_1/m", "share_of_atoms": 0.571, "formation_energy_eV_per_atom": -0.607, "structure_is_from": "the Materials Project"}, {"formula": "Rb5Au4", "space_group": "P2_1/c", "share_of_atoms": 0.234, "formation_energy_eV_per_atom": -0.299, "structure_is_by_analogy": true}, {"formula": "Rb3AuO", "space_group": "Pnma", "share_of_atoms": 0.195, "formation_energy_eV_per_atom": -0.772, "structure_is_by_analogy": true}], "energy_above_that_mixture_meV_per_atom": 27}, "notes_on_the_results": {"notes": ["The Rb₃AuO in the mixture lies 20 meV per atom below a measured form, which is in space group Pm-3m (COD 1510260).", "The relaxed crystal is itself among the listed phases, one from Alexandria.", "No moments survive from a start with parallel spins."]}, "run_times": {"relaxation_and_ground_state": ["The learned potential PET-MAD, first guess at the structure, which DFT may not use (14 atoms): 12 s on 4 vCPUs (Intel Xeon).", "Our DFT code, r²SCAN single point (14 atoms, 18 k-points, spin-polarised): 67 s on 4 vCPUs (Intel Xeon).", "Our DFT code, r²SCAN single point, 2 runs (14 atoms, 60 k-points, light settings): 4 s and 18 s (spin-polarised) on 16 vCPUs.", "Our DFT code, r²SCAN relaxation, 2 runs (14 atoms): 14 s (60 k-points, 6 steps) and 18 s (144 k-points, 2 steps) on 16 vCPUs.", "Our DFT code, r²SCAN single point with band energies (14 atoms, 75 k-points, bands at 113 k-points): 13 s on 16 vCPUs (AMD EPYC).", "Our DFT code, r²SCAN single point with density of states (14 atoms, 32 k-points, 256-point k-mesh for the density of states): 15 s on 16 vCPUs (AMD EPYC).", "Our DFT code, r²SCAN+SOC single point with density of states (14 atoms, 32 k-points, 256-point k-mesh for the density of states): 3.4 min on 16 vCPUs (AMD EPYC).", "Together these used 81 vCPU-minutes."]}}